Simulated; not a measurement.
{"formula": "C16H8Ag2F6N2O4", "space_group": "C2/c", "property": "electric field gradients and quadrupole couplings", "method": {"name": "r²SCAN+rVV10", "program": "dft", "known_error": "In our tests on 74 crystals, 83 quadrupole couplings of various elements lay typically 10% from the measured ones, and within 25% four times in five, though small ones can be far off."}, "notes": ["The gradients are for atoms at rest. Vzz is the tensor's principal value of largest size. A coupling is the size of eQVzz/h, for the isotope's tabulated quadrupole moment Q (Stone, IAEA, INDC(NDS)-0833, 2021). A site's number counts its element's sites in the structure's order.", "Our tests had no ²H, and no ¹⁴N in a molecule. Where water or a CH₃, NH₃ or NH₄ group turns, a measured coupling is an average, and can be far smaller.", "The remaining notes are on the crystal's structure and ground state.", "r²SCAN+rVV10 puts Cu's and Ag's filled d levels too high, so such a compound's gap is typically 0.6 to 1.1 eV too narrow, and can close."], "caution": "Some of these results are doubtful; see the notes after them.", "values": {"sites": {"Ag": {"Vzz_1e21_V_per_m2": -13.5, "asymmetry": 0.51}, "C1": {"Vzz_1e21_V_per_m2": 2.45, "asymmetry": 0.93}, "C2": {"Vzz_1e21_V_per_m2": 2.82, "asymmetry": 0.44}, "C3": {"Vzz_1e21_V_per_m2": 3.48, "asymmetry": 0.15}, "C4": {"Vzz_1e21_V_per_m2": 2.43, "asymmetry": 0.96}, "C5": {"Vzz_1e21_V_per_m2": 3.76, "asymmetry": 0.17}, "C6": {"Vzz_1e21_V_per_m2": 2.75, "asymmetry": 0.46}, "C7": {"Vzz_1e21_V_per_m2": -4.42, "asymmetry": 0.06}, "C8": {"Vzz_1e21_V_per_m2": 2.96, "asymmetry": 0.15}, "O1": {"Vzz_1e21_V_per_m2": -13.3, "asymmetry": 0.4, "isotope": "17O", "quadrupole_coupling_size_MHz": 8.26, "highest_NQR_line_MHz": 2.41}, "O2": {"Vzz_1e21_V_per_m2": -11.4, "asymmetry": 0.67, "isotope": "17O", "quadrupole_coupling_size_MHz": 7.04, "highest_NQR_line_MHz": 1.97}, "N": {"Vzz_1e21_V_per_m2": -6.64, "asymmetry": 0.25, "Vzz_axis": "at 59° to its shortest bond (to C)", "isotope": "14N", "quadrupole_coupling_size_MHz": 3.28, "highest_NQR_line_MHz": 2.67}, "H1": {"Vzz_1e21_V_per_m2": 2.87, "asymmetry": 0.05, "isotope": "2H", "quadrupole_coupling_size_MHz": 0.199, "highest_NQR_line_MHz": 0.151}, "H2": {"Vzz_1e21_V_per_m2": 2.71, "asymmetry": 0.08, "isotope": "2H", "quadrupole_coupling_size_MHz": 0.187, "highest_NQR_line_MHz": 0.144}, "H3": {"Vzz_1e21_V_per_m2": 2.87, "asymmetry": 0.05, "isotope": "2H", "quadrupole_coupling_size_MHz": 0.198, "highest_NQR_line_MHz": 0.151}, "H4": {"Vzz_1e21_V_per_m2": 2.76, "asymmetry": 0.07, "isotope": "2H", "quadrupole_coupling_size_MHz": 0.191, "highest_NQR_line_MHz": 0.147}, "F1": {"Vzz_1e21_V_per_m2": 27.0, "asymmetry": 0.04}, "F2": {"Vzz_1e21_V_per_m2": 27.1, "asymmetry": 0.07}, "F3": {"Vzz_1e21_V_per_m2": 27.3, "asymmetry": 0.04}}}, "structure": {"cell": {"a": 23.949, "b": 5.821, "c": 15.426, "beta": 130.68}, "sites": [["Ag", "8f", 0.1755, 0.2029, 0.1814], ["C", "8f", 0.0102, 0.3072, 0.0587], ["C", "8f", 0.0175, 0.1085, 0.1183], ["C", "8f", 0.0424, 0.0231, 0.3994], ["C", "8f", 0.0604, 0.4192, 0.5186], ["C", "8f", 0.1121, 0.1316, 0.4765], ["C", "8f", 0.1209, 0.3257, 0.5342], ["C", "8f", 0.151, 0.4096, 0.845], ["C", "8f", 0.1967, 0.2976, 0.8174], ["O", "8f", 0.1914, 0.0861, 0.8074], ["O", "8f", 0.2341, 0.4351, 0.8105], ["N", "8f", 0.0688, 0.3897, 0.0751], ["H", "8f", 0.0371, 0.1298, 0.8546], ["H", "8f", 0.0714, 0.0293, 0.1782], ["H", "8f", 0.1585, 0.0628, 0.488], ["H", "8f", 0.1738, 0.4119, 0.592], ["F", "8f", 0.0785, 0.3612, 0.7628], ["F", "8f", 0.1577, 0.3625, 0.3549], ["F", "8f", 0.1718, 0.3251, 0.9436]], "relaxed_in": "r²SCAN+rVV10", "starting_structure": "a measured one from the Crystallography Open Database"}, "ground_state": {"method": "r²SCAN+rVV10", "program": "dft", "energy_above_hull_meV_per_atom": 271, "magnetic_order": "none"}, "notes_on_the_results": {"notes": ["By Löwdin's projections, N's p orbital along the axis of Vzz holds 1.55 electrons, and the two across it 1.18 each on average. These counts move charge from anions to cations, so they compare only between sites with like neighbours, and to about 0.03 electron. In our tests such counts followed large changes of a gradient, but not always those of about 10%.", "Where the asymmetry is near 1, Vzz's sign and axis say little.", "The remaining notes are on the crystal's structure and ground state.", "Its volume ends 5% smaller than in the measured structure from which it began. The calculation leaves out thermal and zero-point expansion."]}, "run_times": {"this_property": ["r²SCAN+rVV10 single point with electric field gradients (76 atoms, 54 k-points): 38 s on 16 vCPUs (AMD EPYC).", "r²SCAN+rVV10 single point (76 atoms, 54 k-points): 61 s on 16 vCPUs (AMD EPYC).", "Together these used 26 vCPU-minutes."]}}